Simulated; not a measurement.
{"material": "amorphous La₂Si₂O₇ on Si", "family": "amorphous insulators on silicon, germanium and other cubic channels", "design": {"channel": "Si", "host": "Si", "guest": "La", "share": 0.5, "nitrogen": 0}, "what": "one cell of amorphous La₂Si₂O₇", "formula": "La18O63Si18", "method": "Quenched from the melt with the learned potential PET-MAD, which also gave the vibrations, and relaxed with its cell in r²SCAN (our DFT code). The gap with vibrations is from one snapshot, so its difference from the gap at rest is noisy. A gap is at Γ. It passes over one filled level for every 20 anions, and up to as many empty ones that are spread over fewer than ten atoms. The optical permittivity is from r²SCAN in VASP.", "check_against_measurements": {"summary": "This method failed its check, against internal photoemission from one group on 12 channels and photoemission from seven groups on silicon. Between channels, a change in the insulator's conduction edge over the channel's valence edge was 0.68 eV off (root mean square), where 0.5 was allowed and predicting no change gives 0.70. A change of insulator was 0.69 eV off for electrons, against 0.64, and 0.87 for holes, against 0.92. Without silica, both were about twice as far off as predicting no change. Against internal photoemission, the conduction edges of insulators other than silica lay 0.5 eV too low on silicon, on average, and 0.5 eV too high on germanium. Barriers for holes were 0.7 eV too high on average, and Al₂O₃'s and HfO₂'s on silicon 0.9 to 2.3 eV too high. Nine of the alloy channels weren't compared, SiGe among them. The channel's gap, which the barrier for electrons subtracts, is unchecked, as are the density, the permittivity and the bonds.", "properties": {}}, "caveats": ["By our own rule, a cell is partly crystallised if its cations' strongest Bragg peak is over half a perfect crystal's. Glassy ones have 0.15 to 0.4 of it, and some lie between.", "The hybrid's gaps of these glasses can miss those of real films by about 2 eV either way. Silica's is 9.9 eV against a measured 8.9 (Afanas'ev and Stesmans, 2000)."], "quench_ps": 14.4, "partly_crystallised": false, "density_g_cm3": 4.508, "optical_permittivity_zz": 3.163, "gap_ev": {"r2scan": 4.47, "hse06": 5.564, "dielectric_dependent_pbe0": 6.93, "dielectric_dependent_pbe0_with_vibrations": 6.592}, "cations": {"La": {"anions_around": 7.111, "median_bond_angstrom": 2.497}, "Si": {"anions_around": 4.0, "median_bond_angstrom": 1.63}}, "largest_force_left_ev_angstrom": 0.035, "structure_from_learned_potential": {"lattice_angstrom": [[11.376, 0.0, 0.0], [0.0, 11.376, 0.0], [0.0, 0.0, 11.376]], "sites_fractional": [["O", 0.7782, 0.6702, 0.2765], ["Si", 0.9172, 0.9564, 0.8479], ["O", 0.1546, 0.3239, 0.729], ["O", 0.8153, 0.3438, 0.193], ["Si", 0.3551, 0.4971, 0.6082], ["Si", 0.2482, 0.6784, 0.7667], ["O", 0.2507, 0.5648, 0.6785], ["Si", 0.085, 0.5698, 0.4432], ["O", 0.9101, 0.3701, 0.7641], ["O", 0.5946, 0.3179, 0.2144], ["La", 0.6761, 0.116, 0.2654], ["O", 0.0864, 0.2576, 0.5176], ["O", 0.2962, 0.0865, 0.5834], ["O", 0.115, 0.0245, 0.074], ["O", 0.9875, 0.7616, 0.6381], ["La", 0.1567, 0.428, 0.1509], ["La", 0.3215, 0.7251, 0.3696], ["La", 0.1283, 0.7385, 0.0495], ["O", 0.6944, 0.2093, 0.0362], ["La", 0.5377, 0.4864, 0.8888], ["O", 0.6296, 0.723, 0.7788], ["O", 0.3611, 0.1312, 0.0547], ["Si", 0.6905, 0.3293, 0.109], ["La", 0.3236, 0.9918, 0.1941], ["O", 0.5881, 0.1965, 0.4421], ["O", 0.683, 0.4539, 0.0425], ["O", 0.4235, 0.7986, 0.1625], ["O", 0.925, 0.8232, 0.3837], ["O", 0.3492, 0.3403, 0.1648], ["Si", 0.1509, 0.3573, 0.5935], ["Si", 0.3469, 0.2704, 0.0372], ["O", 0.9365, 0.0945, 0.4269], ["La", 0.832, 0.5853, 0.0986], ["O", 0.8289, 0.6394, 0.8851], ["O", 0.182, 0.0896, 0.851], ["O", 0.9491, 0.5914, 0.4091], ["O", 0.0246, 0.2726, 0.2936], ["O", 0.7711, 0.5175, 0.6653], ["O", 0.6751, 0.0093, 0.655], ["Si", 0.8551, 0.7007, 0.3936], ["Si", 0.112, 0.7989, 0.5886], ["La", 0.838, 0.9468, 0.5586], ["La", 0.0368, 0.2399, 0.876], ["O", 0.3143, 0.9316, 0.4167], ["O", 0.8401, 0.9934, 0.965], ["O", 0.9108, 0.8094, 0.0916], ["Si", 0.6096, 0.282, 0.5543], ["O", 0.8874, 0.1209, 0.1892], ["La", 0.4612, 0.4023, 0.3331], ["Si", 0.9281, 0.2536, 0.1811], ["O", 0.5269, 0.223, 0.6573], ["O", 0.7276, 0.9344, 0.1655], ["O", 0.6809, 0.354, 0.8133], ["O", 0.2221, 0.7916, 0.6793], ["O", 0.2908, 0.3761, 0.5568], ["O", 0.1742, 0.5265, 0.3449], ["O", 0.5117, 0.6452, 0.0218], ["Si", 0.7764, 0.3829, 0.7126], ["La", 0.5999, 0.6232, 0.5809], ["O", 0.2888, 0.6105, 0.1097], ["O", 0.114, 0.932, 0.5355], ["O", 0.917, 0.07, 0.7665], ["La", 0.9657, 0.5773, 0.7385], ["O", 0.0764, 0.4788, 0.5573], ["O", 0.4709, 0.5983, 0.2546], ["O", 0.6968, 0.9628, 0.4155], ["O", 0.0258, 0.5686, 0.091], ["La", 0.9999, 0.952, 0.2478], ["Si", 0.7985, 0.8893, 0.0554], ["O", 0.3976, 0.5668, 0.4925], ["O", 0.5061, 0.7857, 0.4678], ["O", 0.0467, 0.908, 0.8879], ["O", 0.5061, 0.0055, 0.2823], ["O", 0.1725, 0.8328, 0.2311], ["Si", 0.4231, 0.6555, 0.1304], ["O", 0.1595, 0.0948, 0.3786], ["La", 0.3499, 0.1826, 0.7684], ["O", 0.1421, 0.6979, 0.4865], ["Si", 0.2243, 0.0144, 0.4869], ["O", 0.5836, 0.4134, 0.5035], ["O", 0.7038, 0.8108, 0.9756], ["O", 0.3731, 0.6955, 0.8266], ["O", 0.4848, 0.0323, 0.8276], ["O", 0.2182, 0.3085, 0.9826], ["Si", 0.043, 0.1824, 0.407], ["La", 0.6633, 0.137, 0.8165], ["Si", 0.748, 0.7504, 0.8494], ["La", 0.5185, 0.0042, 0.5215], ["O", 0.4405, 0.3129, 0.935], ["La", 0.47, 0.8464, 0.9122], ["O", 0.9978, 0.3023, 0.0689], ["O", 0.7614, 0.7188, 0.4987], ["O", 0.7453, 0.2831, 0.6103], ["O", 0.2681, 0.8938, 0.9647], ["O", 0.1348, 0.6545, 0.8488], ["La", 0.6135, 0.8132, 0.2979], ["O", 0.8356, 0.85, 0.7902], ["Si", 0.1607, 0.9868, 0.9451], ["O", 0.4629, 0.4837, 0.697]]}, "structure_after_r2scan": {"lattice_angstrom": [[11.557, -0.073, -0.415], [-0.073, 11.181, 0.024], [-0.415, 0.024, 11.458]], "sites_fractional": [["O", 0.7714, 0.6698, 0.2669], ["Si", 0.9119, 0.95, 0.8539], ["O", 0.1563, 0.3267, 0.734], ["O", 0.8169, 0.3357, 0.1843], ["Si", 0.3539, 0.4979, 0.6023], ["Si", 0.2531, 0.6818, 0.7637], ["O", 0.2604, 0.5748, 0.6688], ["Si", 0.0779, 0.5734, 0.4459], ["O", 0.9126, 0.378, 0.7743], ["O", 0.6014, 0.3069, 0.2049], ["La", 0.6869, 0.112, 0.2702], ["O", 0.0761, 0.2618, 0.5224], ["O", 0.3032, 0.0881, 0.5834], ["O", 0.1239, 0.0366, 0.0708], ["O", 0.9889, 0.7746, 0.632], ["La", 0.1569, 0.4205, 0.1629], ["La", 0.3135, 0.7209, 0.3652], ["La", 0.1275, 0.7332, 0.0455], ["O", 0.6893, 0.2059, 0.023], ["La", 0.5366, 0.4952, 0.8851], ["O", 0.6329, 0.6994, 0.7798], ["O", 0.3642, 0.134, 0.0464], ["Si", 0.6888, 0.3234, 0.1004], ["La", 0.3265, 0.9962, 0.1895], ["O", 0.5924, 0.2012, 0.44], ["O", 0.6787, 0.455, 0.0437], ["O", 0.4231, 0.8008, 0.1628], ["O", 0.9171, 0.8271, 0.3818], ["O", 0.3533, 0.3368, 0.1701], ["Si", 0.1465, 0.3621, 0.5997], ["Si", 0.3446, 0.2762, 0.0374], ["O", 0.9319, 0.0969, 0.4218], ["La", 0.839, 0.5768, 0.1044], ["O", 0.8367, 0.6292, 0.8945], ["O", 0.1837, 0.0862, 0.8464], ["O", 0.9424, 0.592, 0.4064], ["O", 0.0201, 0.276, 0.2924], ["O", 0.7753, 0.5212, 0.6621], ["O", 0.6775, 0.0014, 0.6526], ["Si", 0.8485, 0.701, 0.3879], ["Si", 0.1116, 0.8065, 0.5854], ["La", 0.8405, 0.9497, 0.5599], ["La", 0.0443, 0.2417, 0.8765], ["O", 0.31, 0.9391, 0.4105], ["O", 0.8334, 0.9862, 0.9629], ["O", 0.91, 0.8122, 0.1025], ["Si", 0.6122, 0.2807, 0.5587], ["O", 0.8913, 0.1104, 0.1818], ["La", 0.4849, 0.3982, 0.3255], ["Si", 0.9283, 0.2472, 0.1736], ["O", 0.5306, 0.2171, 0.6531], ["O", 0.7144, 0.9308, 0.1556], ["O", 0.6844, 0.3624, 0.8132], ["O", 0.22, 0.801, 0.6828], ["O", 0.2808, 0.3752, 0.5618], ["O", 0.16, 0.5287, 0.3503], ["O", 0.499, 0.641, 0.0282], ["Si", 0.7787, 0.3881, 0.7195], ["La", 0.6001, 0.6241, 0.579], ["O", 0.2867, 0.6087, 0.1279], ["O", 0.1172, 0.9385, 0.526], ["O", 0.9103, 0.0662, 0.7729], ["La", 0.963, 0.5889, 0.7379], ["O", 0.0728, 0.4863, 0.5633], ["O", 0.4812, 0.6015, 0.2608], ["O", 0.6982, 0.9645, 0.416], ["O", 0.0308, 0.5636, 0.0931], ["La", 0.0099, 0.9466, 0.2541], ["Si", 0.7944, 0.8855, 0.0585], ["O", 0.3941, 0.5605, 0.4847], ["O", 0.5024, 0.7877, 0.4624], ["O", 0.0428, 0.9054, 0.8965], ["O", 0.5088, 0.0096, 0.2812], ["O", 0.1728, 0.8299, 0.2254], ["Si", 0.4217, 0.6539, 0.1367], ["O", 0.1549, 0.106, 0.3812], ["La", 0.3547, 0.1769, 0.7695], ["O", 0.1374, 0.7053, 0.485], ["Si", 0.2268, 0.0201, 0.483], ["O", 0.5887, 0.4157, 0.5101], ["O", 0.7065, 0.796, 0.975], ["O", 0.378, 0.7029, 0.8282], ["O", 0.4916, 0.031, 0.8313], ["O", 0.2119, 0.3133, 0.992], ["Si", 0.0376, 0.1869, 0.4079], ["La", 0.6729, 0.1345, 0.8126], ["Si", 0.7501, 0.7361, 0.8537], ["La", 0.5202, 0.0053, 0.515], ["O", 0.4266, 0.3282, 0.9366], ["La", 0.4679, 0.8525, 0.9288], ["O", 0.9951, 0.2987, 0.0668], ["O", 0.7558, 0.7163, 0.4861], ["O", 0.7469, 0.2799, 0.6215], ["O", 0.2666, 0.8938, 0.972], ["O", 0.1455, 0.6504, 0.8423], ["La", 0.6102, 0.8093, 0.2983], ["O", 0.836, 0.8357, 0.7933], ["Si", 0.1618, 0.9892, 0.9465], ["O", 0.4652, 0.4827, 0.6913]]}, "run_times": ["r²SCAN and HSE06 on the channel's crystal in our DFT code (8 atoms): 26 s on 16 vCPUs (Intel Xeon).", "melt, quench and vibrations of the glass with PET-MAD, 6 runs (99 atoms): 2,179 to 2,580 s each on 4 vCPUs (AMD EPYC).", "r²SCAN relaxation of the glass in our DFT code, 6 runs (99 atoms): 121 to 336 s each on 16 vCPUs (AMD EPYC, Intel Xeon).", "levels of the glass in our DFT code, once with HSE06 and twice with dielectric-dependent PBE0, 6 runs (99 atoms): 197 to 767 s each on 16 vCPUs (AMD EPYC, Intel Xeon).", "melt and quench of the insulator on the channel with PET-MAD, 10 runs (214 atoms): 912 to 1,301 s each on 16 vCPUs (AMD EPYC).", "r²SCAN relaxation of the stack in our DFT code, 10 runs (214 atoms): 134 to 313 s each on 16 vCPUs (AMD EPYC, Intel Xeon)."]}